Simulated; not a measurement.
{"formula": "KLiAg2Cl6", "space_group": "P1", "property": "band gap", "method": {"name": "HSE06, without phonons or spin–orbit coupling, but for the values that name the coupling", "program": "dft", "known_error": "In our one test on a compound with trivalent Cu, Ag or Au, the mixed-valent AgO, HSE06's gap was a few tenths of an eV narrower than the measured one, though it often overstates other metals' gaps between d levels."}, "notes": ["HSE06's band edges were sought on its k-mesh, at points where the ground state's bands lie at or near their edges, and where its own levels pointed to a narrower gap. So a place that symmetry doesn't fix is usually taken from those bands, and is only rough.", "The change that spin–orbit coupling makes to the gap is from HSE06 made self-consistent with it.", "Coordinates of k are in the reciprocal axes of the conventional cell."], "caution": "Some of these results are doubtful; see the notes after them.", "structure": {"cell": {"a": 6.676, "b": 6.83, "c": 6.787, "alpha": 63.65, "beta": 67.52, "gamma": 65}, "sites": [["K", "1a", 0, 0, 0], ["Li", "1a", 0.424, 0.6985, 0.4309], ["Ag", "1a", 0.3182, 0.2634, 0.1851], ["Ag", "1a", 0.8085, 0.7284, 0.6991], ["Cl", "1a", -0.031, 0.4671, 0.0328], ["Cl", "1a", 0.0536, 0.9657, 0.5537], ["Cl", "1a", 0.1893, 0.5223, 0.3904], ["Cl", "1a", 0.4751, 0.9576, 0.0228], ["Cl", "1a", 0.5959, 0.0152, 0.4185], ["Cl", "1a", 0.5899, 0.4867, 0.771]], "relaxed_in": "r²SCAN+rVV10", "starting_structure": "a calculated one from the Alexandria database"}, "values": {"band_gap_eV": 0.08, "gap_type": "indirect", "valence_top_at": "near k = (0.18, 0.07, 0.22)", "conduction_bottom_at": "zone-boundary point k = (0.5, 0.5, 0.5)", "least_direct_gap_eV": 0.25, "least_direct_gap_at": "zone-boundary point k = (0.5, 0.5, 0.5)", "band_gap_with_spin_orbit_eV": 0.07, "least_direct_gap_with_spin_orbit_eV": 0.25}, "ground_state": {"method": "r²SCAN+rVV10", "program": "dft", "energy_above_hull_meV_per_atom": 40, "band_gap_eV": 0.0, "magnetic_order": "none"}, "notes_on_the_results": {"notes": ["In so narrow a gap the coupling may have inverted the bands, which this calculation doesn't check.", "In hindsight, the test on AgO probably shows no error of HSE06's.", "The remaining notes are on the crystal's structure and ground state.", "The ground state's bands, in r²SCAN+rVV10, touch or overlap only slightly, and that functional can close a real gap."]}, "run_times": {"this_property": ["HSE06 single point with band energies, 9 runs (10 atoms): from 27 s (3×3×3 k-mesh, bands at 7 k-points) to 55 s (48 k-points, bands at 8 k-points) on 16 vCPUs (Intel Xeon), summing to 5.5 min.", "HSE06 single point, 3 runs (10 atoms): from 8 s (3×3×3 k-mesh) to 42 s (4×4×4 k-mesh) on 16 vCPUs (Intel Xeon), summing to 69 s.", "r²SCAN+SOC single point with band energies (10 atoms, 5×5×5 k-mesh, with a search for the band edges over many further k-points): 59 s on 16 vCPUs (Intel Xeon).", "HSE06+SOC single point with band energies, 7 runs (10 atoms, 48 k-points): from 2.1 min (bands at 2 k-points) to 8.8 min (bands at 15 k-points) on 16 vCPUs, summing to 44 min.", "r²SCAN single point (10 atoms, 48 k-points): 17 s on 4 vCPUs (Intel Xeon).", "r²SCAN single point (10 atoms, 392 k-points): 30 s on 16 vCPUs (Intel Xeon).", "r²SCAN single point with band energies, 2 runs (10 atoms, 210 k-points): 17 s (bands at 37 k-points) and 47 s (bands at 502 k-points) on 16 vCPUs.", "Together these used 14 vCPU-hours."]}}